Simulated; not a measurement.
{"formula": "Ba2Au3InSb4", "space_group": "P-4m2", "property": "optical response and colour of a metal", "method": {"name": "r²SCAN+rVV10", "program": "dft", "known_error": "In our tests on 21 metals, its reflectance near 633 nm missed the measured one by 4 percentage points in the median, but by 19 to 28 in copper, TiN and AuAl₂, and in an earlier test by 38 in VN."}, "notes": ["The spectrum is that of independent particles, without local fields or spin–orbit coupling. The free electrons' damping isn't calculated, but taken as 0.1 eV. The transitions between bands are smeared by 0.1 eV, and their lifetimes, which would smooth peaks and dips, are left out.", "A reflectance is a flat surface's at normal incidence, and the colour is that of its mirror reflection in daylight. They and ε are means over polarisations. The film is free-standing and has that mean ε, and the sunlight is AM1.5G. The sphere is far smaller than the wavelength, and a value for a range is a mean over photon energy.", "r²SCAN+rVV10 puts the filled d bands of Au too high, so any transitions from them begin too low, in a true metal by some tenths of an eV.", "The lowest plasmon is taken as the first energy at which ε₁ rises through zero with an ε₂ under 2, or under 5 if that zero is sharp. The strongest peak of energy loss can lie far higher. Over 8 eV ε₁ often grazes zero, so the plasmon can be many eV wide, and another zero could have counted. Its energy hasn't been tested against measurement."], "structure": {"cell": {"a": 5.021, "c": 10.934}, "sites": [["Ba", "2g", 0, 0.5, 0.2529], ["Au", "1a", 0, 0, 0], ["Au", "2g", 0, 0.5, 0.6174], ["In", "1b", 0.5, 0.5, 0], ["Sb", "1c", 0.5, 0.5, 0.5], ["Sb", "1d", 0, 0, 0.5], ["Sb", "2g", 0, 0.5, 0.8663]], "relaxed_in": "r²SCAN+rVV10", "starting_structure": "a calculated one from the Alexandria database"}, "values": {"unscreened_plasma_energy_of_free_electrons_eV": 4.43, "least_unscreened_plasma_energy_over_polarisations_eV": 1.25, "polarisation_of_plasmon_and_onset": "across c", "lowest_plasmon_eV": 11.03, "interband_onset_eV": null, "reflectance_percent": {"450 nm": 48, "550 nm": 50, "633 nm": 48, "650 nm": 48}, "permittivity_at_633_nm": {"ε1": 2.9, "ε2": 15}, "interband_ε2": {"0.5 eV": 26, "0.75 eV": 16, "1 eV": 16, "1.25 eV": 18, "1.5 eV": 18, "2 eV": 15, "3 eV": 15, "5 eV": 6.5}, "colour_CIELAB": {"L*": 75, "a*": -1, "b*": 0, "C*": 1}, "sunlight_absorbed_by_an_opaque_piece_percent": 46, "daylight_through_a_10_nm_film_percent": 27, "width_of_hyperbolic_range_eV": 0.17, "absorption_of_a_small_sphere_in_water_um2_per_um3": {"400 to 700 nm": 15, "700 to 1350 nm": 6.0}, "mean_interband_ε2_from_800_to_2500_nm": 17}, "ground_state": {"method": "r²SCAN+rVV10", "program": "dft", "energy_above_hull_meV_per_atom": 64, "magnetic_order": "none"}, "notes_on_the_results": {"notes": ["The free electrons' plasma energy is 4.43 eV (5.4 across c and 1.2 along c). The plasmon is given for light polarised across c, where the crystal conducts best. That polarisation's ε₁ first rises through zero at 1.94 eV, but with an ε₂ of 15 that is too damped to count as a plasmon. The lowest zero that is sharp, or has little loss, is the plasmon at 11.03 eV.", "For light polarised across c, the ε₂ of the transitions between bands is already over 1 at 0.3 eV, the lowest energy that is looked at, so no onset is given. A clear window, in which it stays under 1 just above the plasmon, is looked for only where the plasmon lies under 5 eV.", "At 633 nm, depending on the polarisation, it reflects 49% across c and 45% along c, a contrast of 4 points.", "The absorption of a small sphere of it in water has no strong, clear peak between 0.5 and 5 eV, but rises to 80 μm² per μm³ by 5 eV. The sphere's plasmon needs ε₁ near −3.5 and a small ε₂.", "From 0.71 eV to 0.88 eV the crystal is hyperbolic: ε₁ is negative for one polarisation and positive for another, and in both larger in size than ε₂. The loss matters least at 0.84 eV, where ε is −25 + 21i across c and 16 + 14i along c. Its lower end is set by the positive ε₁, and just beyond it ε is 15 + 15i along c. Its upper end is set by the negative ε₁, and just beyond it ε is −21 + 21i across c."]}, "run_times": {"this_property": ["r²SCAN+rVV10 single point with independent-particle optics (10 atoms, 216 k-points, 163 bands, k·p interpolation between the k-points): 3.3 min on 4 vCPUs (Intel Xeon)."]}}